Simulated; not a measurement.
{"formula": "Rb2NaMnO4", "space_group": "P2_1/m", "property": "electric field gradients and quadrupole couplings", "method": {"name": "r²SCAN+U (U = 1.7 eV on Mn)", "program": "dft", "known_error": "In our tests on 74 crystals, none a known magnet or with a U, 83 quadrupole couplings lay typically 10% from the measured ones, but small ones can be far off, and in four salts with nearly degenerate d orbitals Fe's Mössbauer splittings were mostly 1.6 to 3 times too large."}, "notes": ["The gradients are for atoms at rest. Vzz is the tensor's principal value of largest size. A coupling is the size of eQVzz/h, for the isotope's tabulated quadrupole moment Q (Stone, IAEA, INDC(NDS)-0833, 2021). A site's number counts its element's sites in the structure's order.", "The gradients are those of the magnetic state, whose order, uneven filling of the orbitals or slight distortion can give a site a gradient or an asymmetry that the structure's symmetry forbids. Where it makes a site's atoms differ, the largest is given. An NQR line leaves out the hyperfine field of that order, which would split it.", "The remaining notes are on the crystal's structure and ground state.", "In our tests on oxides, the gap in r²SCAN with a U missed measured ones by 0.5 eV on average, and was about as often too wide as too narrow.", "r²SCAN+U can choose the wrong magnetic order, or give one to a crystal that really has none."], "caution": "Some of these results are doubtful; see the notes after them.", "values": {"sites": {"Rb1": {"Vzz_1e21_V_per_m2": 5.3, "asymmetry": 0.1, "isotope": "87Rb", "quadrupole_coupling_size_MHz": 17.1, "highest_NQR_line_MHz": 8.56}, "Rb2": {"Vzz_1e21_V_per_m2": -3.87, "asymmetry": 0.23, "isotope": "87Rb", "quadrupole_coupling_size_MHz": 12.5, "highest_NQR_line_MHz": 6.3}, "Na": {"Vzz_1e21_V_per_m2": 0.63, "asymmetry": 0.22, "Vzz_axis": "towards a neighbouring O", "isotope": "23Na", "quadrupole_coupling_size_MHz": 1.59, "highest_NQR_line_MHz": 0.801}, "Mn": {"Vzz_1e21_V_per_m2": 0.39, "asymmetry": 0.93, "isotope": "55Mn", "quadrupole_coupling_size_MHz": 3.12, "highest_NQR_line_MHz": 0.835}, "O1": {"Vzz_1e21_V_per_m2": 7.28, "asymmetry": 0.01, "isotope": "17O", "quadrupole_coupling_size_MHz": 4.51, "highest_NQR_line_MHz": 1.35}, "O2": {"Vzz_1e21_V_per_m2": 7.53, "asymmetry": 0.03, "isotope": "17O", "quadrupole_coupling_size_MHz": 4.66, "highest_NQR_line_MHz": 1.4}, "O3": {"Vzz_1e21_V_per_m2": 7.51, "asymmetry": 0.13, "isotope": "17O", "quadrupole_coupling_size_MHz": 4.65, "highest_NQR_line_MHz": 1.39}}}, "structure": {"cell": {"a": 5.903, "b": 5.963, "c": 7.869, "beta": 92.45}, "sites": [["Rb", "2e", 0.1298, 0.25, 0.1749], ["Rb", "2e", 0.6953, 0.25, 0.489], ["Na", "2e", 0.6205, 0.25, 0.9702], ["Mn", "2e", 0.2015, 0.25, 0.7446], ["O", "2e", 0.2002, 0.25, 0.5307], ["O", "2e", 0.9338, 0.25, 0.8145], ["O", "4f", 0.3423, 0.0218, 0.8242]], "relaxed_in": "r²SCAN+U (U = 1.7 eV on Mn)", "starting_structure": "a measured one from the Crystallography Open Database"}, "ground_state": {"method": "r²SCAN+U", "program": "dft", "energy_above_hull_meV_per_atom": 0, "magnetic_order": "ferromagnetic", "kind_of_order_is_decided_in_this_method": false}, "notes_on_the_results": {"notes": ["Where the asymmetry is near 1, Vzz's sign and axis say little.", "The remaining notes are on the crystal's structure and ground state.", "The magnetic order is undecided, since the lowest states are too close to rank with confidence.", "The gap depends on the order: in r²SCAN+U and on the same k-points, another state, with opposed spins and no net moment, has a gap that is 0.18 eV wider.", "The electrons with a U may settle in several states, and this is the lowest that a search found in this cell."]}, "run_times": {"this_property": ["r²SCAN+U single point with electric field gradients (16 atoms, 160 k-points, spin-polarised): 27 s on 16 vCPUs (AMD EPYC)."]}}